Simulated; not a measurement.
{"formula": "CuMgMn3O8", "space_group": "Cm", "property": "piezoelectric response", "method": {"name": "r²SCAN+U (U = 1.7 eV on Mn), from the Berry phases and stresses of strained cells, the Born charges and the vibrations at Γ, at 0 K, with those charges from Berry phases, and with the electronic permittivity in HSE06, in its magnetic order", "program": "dft", "known_error": "In our tests of r²SCAN on three crystals like wurtzite, d₃₃ was 2 to 20% from the measured one, and a soft crystal's coefficients, or those whose electrons' and atoms' parts largely cancel, can be much further off; none of those tests was on a magnet."}, "notes": ["Perturbation theory here doesn't take r²SCAN with spin, so the electronic permittivity, on which k² and g rest in part, is HSE06's. In our tests HSE06's electronic permittivity was 5% below the measured one in MnO, and 7 to 25% below PBEsol+U's in four oxides.", "The coefficients are the independent ones of one domain, in Voigt's notation, with x along a and y in the plane of a and b. e is for a held strain, and d for a free crystal. Both change sign in the inverted crystal.", "The remaining notes are on the crystal's structure and ground state.", "r²SCAN binds monovalent Cu in oxides too weakly against divalent Cu and the metal, by about 0.1 eV for each Cu atom in our test against measurement. So it makes Cu₂O unstable against CuO and Cu, though the real one is stable.", "r²SCAN+U can choose the wrong magnetic order, or give one to a crystal that really has none."], "caution": "The crystal's structure or ground state is in some doubt; see the notes after the results.", "structure": {"cell": {"a": 10.619, "b": 5.732, "c": 5.728, "beta": 126.55}, "sites": [["Cu", "2a", 0, 0, 0], ["Mg", "2a", 0.3851, 0, 0.6404], ["Mn", "2a", 0.9979, 0, 0.4877], ["Mn", "4b", 0.2501, 0.2554, 0.9957], ["O", "2a", 0.2616, 0, 0.2228], ["O", "2a", 0.2299, 0, 0.743], ["O", "2a", 0.7749, 0, 0.2476], ["O", "2a", 0.7296, 0, 0.7686], ["O", "4b", 0.0224, 0.2249, 0.7657], ["O", "4b", 0.4691, 0.2778, 0.2208]], "relaxed_in": "r²SCAN+U (U = 1.7 eV on Mn)", "starting_structure": "a calculated one from the Materials Project"}, "values": {"largest_longitudinal_e_C_per_m2": 0.46, "largest_longitudinal_d_pC_per_N": 3.2, "largest_shear_d_pC_per_N": 5.7, "size_of_hydrostatic_d_pC_per_N": 1.8, "largest_longitudinal_g_mV_m_per_N": 29.9, "largest_thickness_coupling_k2_percent": 1.0, "largest_shear_thickness_coupling_k2_percent": 1.1, "largest_clamped_film_e31f_C_per_m2": 0.37, "largest_harvesting_figure_GPa": 2.1, "e_C_per_m2": {"e11": 0.04, "e12": 0.37, "e13": 0.16, "e15": 0.09, "e24": -0.01, "e26": 0.17, "e31": 0.0, "e32": -0.05, "e33": -0.45, "e35": 0.04}, "d_pC_per_N": {"d11": -0.6, "d12": 1.5, "d13": 0.4, "d15": 0.9, "d24": -2.5, "d26": 5.2, "d31": 1.8, "d32": 0.0, "d33": -2.9, "d35": 2.1}, "elastic_constants_GPa": {"C11": 195, "C12": 84.5, "C13": 105, "C22": 256, "C23": 73.3, "C33": 227, "C44": 66.3, "C55": 60.9, "C66": 46.2, "C15": -18.4, "C25": 12.6, "C35": 18.8, "C46": 28.5}}, "ground_state": {"method": "r²SCAN+U", "program": "dft", "energy_above_hull_meV_per_atom": 68, "magnetic_order": "antiferromagnetic"}, "notes_on_the_results": {"notes": ["The longitudinal e is largest in size along (x, y, z) = (−0.13, 0.00, 0.99), at −0.46 C/m². Of that, +0.05 comes from the electrons with the atoms held, and −0.51 from the atoms' shifts.", "A plate's most nearly longitudinal thickness vibration has a coupling k² of up to 1.0%, with the plate's normal along (x, y, z) = (−0.25, 0.00, 0.97). Along it, the static permittivity with the cell held is 11.6, and the stiffness against stretching is 211 GPa. A shear thickness vibration's k² is up to 1.1%, with the normal along (x, y, z) = (−0.69, 0.00, 0.72). Its motion is along (x, y, z) = (0.68, 0.00, 0.74), with an e of 0.21 C/m² in size and a stiffness at zero field of 54.0 GPa. The static permittivity along that normal is 8.4.", "In a film that its substrate holds in the plane, the transverse coefficient e₃₁,f, which is the charge on its faces for a stretch in the plane, is up to 0.37 C/m² in size, with the film's normal along (x, y, z) = (−0.92, 0.00, 0.39). With that normal, e₃₁,f is −0.37 C/m² for a stretch along (x, y, z) = (0.00, 1.00, 0.00), against −0.32 for one across that. Of the −0.37, +0.10 comes from the electrons with the atoms held, and −0.47 from the atoms' shifts, to which the vibration at 320 cm⁻¹ (35% Mg, 25% Mn, 21% Cu and 20% O, by kinetic energy) gives −0.42. The harvesting figure e₃₁,f²/ε is up to 2.1 GPa, with the normal along (x, y, z) = (−0.92, 0.00, 0.38), where the film's relative permittivity is 7.3.", "In size, the largest longitudinal d is 3.2 pC/N, along (x, y, z) = (−0.16, 0.00, 0.99). The largest voltage coefficient g of a plate with electrodes on its faces, which is d over the free crystal's permittivity, both along its normal, is 29.9 mV m/N, along (x, y, z) = (−0.27, 0.00, 0.96). The largest shear coefficient of any cut is 5.7 pC/N in size, with the field along b, and the shear in a plane that contains the field. The hydrostatic coefficient, which is the polarisation that an equal pressure on all sides gives, is 1.8 pC/N in size.", "For comparison, the crystal was relaxed again and calculated wholly in PBEsol, with a U of 7 eV on Cu and 3.9 eV on Mn. Its volume there is 0.7% larger. Its gap on the k-mesh is then 0.86 eV. That gives a largest longitudinal e of 0.44 C/m² and d of 3.2 pC/N. That relaxation, and any run in PBEsol with phonons or Berry phases, count in this record's times, but not in its values.", "The remaining notes are on the crystal's structure and ground state.", "In rougher runs, whose k-points may differ, another magnetic order lies only 1.9 meV per Cu or Mn atom above the one that is given, and has a gap in r²SCAN+U that is about 0.3 eV narrower.", "The crystal has moments on Cu, which has no U, and in our tests on such compounds the gap in r²SCAN+U was typically a third of HSE06's."]}, "run_times": {"this_property": ["r²SCAN+U finite-difference Γ-point phonons with their ground state (26 atoms, 98 k-points, spin-polarised): 23 min on 16 vCPUs (Intel Xeon).", "r²SCAN+U single point with Berry-phase polarisation, 56 runs (26 atoms, spin-polarised): from 83 s to 6.6 min (both of those: 7×7×7 k-mesh) on 16 vCPUs (Intel Xeon), summing to 3.2 h.", "HSE06 single point (26 atoms, 30 k-points, spin-polarised): 72 s on 16 vCPUs (Intel Xeon).", "HSE06 DFPT permittivity and Born charges with their ground state (26 atoms, 30 k-points, further k-points of its own for the field's response, spin-polarised): 8.2 min on 32 vCPUs (Intel Xeon).", "PBEsol+U single point, 2 runs (26 atoms, 32 k-points, spin-polarised): 22 to 26 s each on 4 vCPUs (Intel Xeon).", "PBEsol+U single point, 2 runs (26 atoms, spin-polarised): 46 s (160 k-points) and 49 s (192 k-points) on 16 vCPUs (Intel Xeon).", "PBEsol+U search for the lowest filling of the orbitals (26 atoms, 15 k-points, spin-polarised, light settings): 37 s on 4 vCPUs (Intel Xeon).", "PBEsol+U relaxation (26 atoms, 72 k-points, spin-polarised, 7 steps): 42 s on 16 vCPUs (Intel Xeon).", "PBEsol+U single point with band energies, 2 runs (26 atoms, 160 k-points, spin-polarised): 69 s (bands at 10 k-points) and 1.7 min (bands at 131 k-points) on 16 vCPUs (Intel Xeon).", "PBEsol+U DFPT Γ-point phonons, permittivity and Born charges with their ground state (26 atoms, 98 k-points, further k-points of its own for the field's response, spin-polarised): 19 min on 16 vCPUs (Intel Xeon).", "PBEsol+U single point with Berry-phase polarisation, 9 runs (26 atoms, 6×6×6 k-mesh, spin-polarised): 67 s to 6.2 min each on 16 vCPUs (Intel Xeon), summing to 19 min.", "Together these used 73 vCPU-hours."]}}